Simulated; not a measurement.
{"formula": "Sr2MnMoO6", "space_group": "I4/m", "property": "lattice thermal conductivity", "of": {"temperature_K": 300}, "method": {"name": "the phonons' Boltzmann equation with three-phonon, four-phonon and isotope scattering but none by spins, and wave-like tunnelling between branches, on forces from r²SCAN+U", "program": "The DFT code, phono3py 4.13 and FourPhonon 1.3, with our own scripts for the force constants", "known_error": "Our test against measurement left out runs that failed such a check."}, "notes": ["The crystal is taken as perfectly ordered, and any mixing of its elements on one kind of site, as in a solid solution, would usually lower the conductivity, and greatly if their masses differ widely.", "An element's sites are numbered in the order in which the structure lists them.", "Wavevectors q are in the reciprocal axes of the conventional cell.", "The remaining notes are on the crystal's structure and ground state.", "The gap in r²SCAN+U may be too narrow, but a U on Mo or W can also open a gap in a crystal that is really a metal.", "r²SCAN+U can choose the wrong magnetic order, or give one to a crystal that really has none."], "caution": "Some of these results are doubtful; see the notes after them.", "structure": {"cell": {"a": 5.489, "c": 8.206}, "sites": [["Sr", "4d", 0, 0.5, 0.25], ["Mn", "2a", 0, 0, 0], ["Mo", "2b", 0, 0, 0.5], ["O", "4e", 0, 0, 0.2695], ["O", "8h", 0.2008, 0.2904, 0]], "relaxed_in": "r²SCAN+U (U = 1.7 eV on Mn and 2.7 eV on Mo)", "starting_structure": "a calculated one from the Materials Project"}, "values": {"conductivity_W_per_m_K": null}, "ground_state": {"method": "r²SCAN+U", "program": "dft", "energy_above_hull_meV_per_atom": 21, "magnetic_order": "antiferromagnetic"}, "notes_on_the_results": {"notes": ["The conductivity isn't settled, since the fitted force constants miss the cubic forces by 35.7%, where the limit is 25%. That is a failure of the fit, which in a magnet or a metal can come of the electrons changing their state as the atoms move.", "The solution itself came to 2.81 W/(m K), as a mean over directions. That and the figures below may be far off, and count as no values. The force constants were fitted to the forces in 60 randomly displaced supercells, with Born charges found by perturbation theory with PBEsol+U, on the crystal as relaxed in that, with a U of 3.9 eV on Mn and 4.38 eV on Mo.", "By direction, the solution came to 2.74 W/(m K) in the plane of a and b, and 2.97 along c.", "The forces are those of the antiferromagnetic state that was calculated, at 0 K. Its spins or orbitals then have less symmetry than the crystal, so the fit averages the force constants over their domains, and misses the harmonic forces by 6.1%. Heat that the spins carry is left out, and so is their scattering of phonons. That scattering would lower the lattice's part, above all where the spins are disordered. In our test at 300 K, MnF₂, MnO and MnTe, and NiO and Fe₂O₃ with a U, came out at 0.7 to 1.4 times their measured conductivities, but Cr₂O₃ at 3.4 times.", "The heat capacity is 2.73 MJ/(m³ K). In displacements as large as classical thermal motion's, the cubic forces are 18% of the harmonic ones. The strongest bonds set that figure, which says little of a loosely held atom. Over all the modes, most of which carry little heat, the phonons' widths are on average 4.4% of their frequencies. Four-phonon collisions make 10% of the scattering of those that carry the heat.", "Half of the heat is carried by phonons below 85 cm⁻¹, and nine tenths below 339, in a spectrum that reaches 758. Half is carried by free paths of over 4.7 nm, in modes that hold 2.2% of the heat capacity. Half is carried by phonons that are faster than 2.8 km/s, and half by those that live longer than 2.4 ps. These medians follow whichever modes still carry the heat, so more scattering can raise them.", "By frequency, in steps of 50 cm⁻¹ from zero, the shares of the heat are 23, 34, 9, 14, 5, 3, 2, 3 and 2%, with 5% above 450. By branch, counted from the lowest at each wavevector, the first 6 carry 13, 26, 19, 3, 2 and 2%, and the other 24 together 35%.", "These are the 8 modes with the largest shares of the heat on this mesh of 810 wavevectors, each with its number of equivalent wavevectors, its frequency, speed and lifetime, and their joint share: branch 2 at q = (1/9, 0, 0), ×4, 28 cm⁻¹, 4.0 km/s, 28 ps, 5.5%; branch 3 at q = (1/9, 0, 0), ×4, 44 cm⁻¹, 6.4 km/s, 10 ps, 5.4%; branch 3 at q = (0, 0, 1/5), ×2, 51 cm⁻¹, 6.1 km/s, 13 ps, 3.9%; branch 3 at q = (1/9, 1/9, 0), ×4, 62 cm⁻¹, 6.1 km/s, 7.1 ps, 2.9%; branch 2 at q = (1/9, 0, 1/5), ×8, 39 cm⁻¹, 3.5 km/s, 8.0 ps, 2.4%; branch 2 at q = (1/9, 1/9, 0), ×4, 38 cm⁻¹, 3.9 km/s, 12 ps, 2.0%; branch 3 at q = (1/9, 0, 1/5), ×8, 64 cm⁻¹, 5.6 km/s, 2.4 ps, 1.8%; branch 2 at q = (1/9, 1/9, 1/5), ×8, 47 cm⁻¹, 3.6 km/s, 6.2 ps, 1.7%. The modes nearest Γ also stand for the longer waves that the mesh misses, so their shares, and those of the lowest frequencies, depend on the mesh.", "It would be 10% higher without four-phonon scattering, the same with one isotope of each element, and 1% lower by relaxation times, which treat every collision as resisting the flow. Tunnelling between modes gives 19% of it, or 0.55 W/(m K), which is left out of the shares of the heat above. Our own correction for the longest sound waves, which phono3py's mesh samples poorly, gives 10% of the conductivity. In grains of 100 nm, whose walls scatter every phonon, it is 2.46 W/(m K), or 88% as much. Of the heat in those grains, tunnelling aside, half is carried below 100 cm⁻¹ and nine tenths below 364, and the lowest three branches carry 51%. With the bulk crystal's tunnelling, the conductivity within such a grain is 2.36 W/(m K) along a, 2.36 along b and 2.66 along c. Tunnelling isn't calculated again for the mean values without four-phonon scattering, with one isotope of each element and in grains, but is held at 0.55 W/(m K).", "By the fitted force constants, the lowest optical mode at Γ is 78 cm⁻¹, with 99% of its kinetic energy on O (52% on O1 and 47% on O2); and the lowest mode of the waves that double the cell, at q = (1/2, 1/2, 0), is 61 cm⁻¹, with 62% of its kinetic energy on O (33% on O2 and 30% on O1) and 38% on Sr.", "At 300 K its phonons are strongly damped. Heat then also shifts their frequencies, which is left out, and can change the value by a third or more.", "A separate calculation of its harmonic spectrum, by frozen waves, found no imaginary mode at its own wavevectors.", "The remaining notes are on the crystal's structure and ground state.", "Started from a learned potential's guess instead, DFT relaxes the crystal into another form, with space group I4/m and 12.82 Å³ per atom, which is 17 meV per atom lower.", "The crystal lies 21 meV per atom above another structure of this formula, a measured one (COD 1532956) in space group P2_1/c."]}, "run_times": {"this_property": ["Drawing of randomly displaced supercells: 1 s on 4 vCPUs (AMD EPYC).", "r²SCAN+U single point, 68 runs (spin-polarised): from 43 s (60 atoms, 2×2×2 k-mesh) to 3.7 min (80 atoms, 12 k-points) on 16 vCPUs (AMD EPYC), summing to 1.9 h.", "PBEsol+U single point, 4 runs (20 atoms, spin-polarised): from 11 s to 18 s (both of those: 36 k-points) on 4 vCPUs (AMD EPYC), summing to 54 s.", "PBEsol+U single point (20 atoms, 192 k-points, spin-polarised): 17 s on 16 vCPUs (AMD EPYC).", "PBEsol+U search for the lowest filling of the orbitals, 2 runs (20 atoms, 12 k-points, spin-polarised, light settings): 11 to 34 s each on 4 vCPUs (AMD EPYC).", "PBEsol+U relaxation, 2 runs (20 atoms, spin-polarised): 28 s (150 k-points, 2 steps) and 33 s (80 k-points, 9 steps) on 16 vCPUs (AMD EPYC).", "PBEsol+U single point with band energies, 2 runs (20 atoms, 150 k-points, spin-polarised): 28 s (bands at 67 k-points) and 61 s (bands at 276 k-points) on 16 vCPUs (AMD EPYC).", "PBEsol+U DFPT permittivity and Born charges with their ground state (20 atoms, 150 k-points, 600-point k-mesh for the field's response in a reduced basis, spin-polarised): 7.3 min on 32 vCPUs (AMD EPYC).", "phono3py and FourPhonon, phonon Boltzmann transport with three-phonon scattering and randomly sampled four-phonon processes, after a fit of force constants to given forces (10 atoms, 810 three-phonon q-points): 3.0 min on 16 vCPUs (AMD EPYC).", "Together these used 36 vCPU-hours."]}}